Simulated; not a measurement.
{"formula": "Ba2Cu2O3", "space_group": "C2/m", "property": "relaxed structure and formation energy", "method": {"name": "r²SCAN", "program": "dft", "known_error": "On oxides and halides in our tests, it missed measured formation enthalpies by 0.07 eV per atom and volumes by 1% on average. Its competing phases and elements may have used one too. Put on one zero, their energies agreed within 0.13 meV per atom in nine of ten, but about one magnetic run in fifty ended in another state."}, "notes": ["A learned potential took the relaxation's first steps, and DFT finished it. No distortion of lower symmetry was looked for, except any that an order of spins or orbitals brings, so the crystal may be unstable against one.", "The hull is built from a list of measured and predicted phases of these elements, in the same method. Most of those were relaxed by a learned potential and then loosely by DFT, which in a few left the potential's cell as it was.", "In our tests the cohesive energies of 22 transition metals missed by 0.4 eV per atom on average, and a compound carries its elements' errors in proportion.", "A label such as O1 counts that element's sites, in the structure's order.", "The formation energy is relative to bcc Ba, fcc Cu and O₂ molecules.", "Our list of phases has no other structure of this formula, so none was compared.", "r²SCAN binds monovalent Cu in oxides too weakly against divalent Cu and the metal, by about 0.1 eV for each Cu atom in our test against measurement. So it makes Cu₂O unstable against CuO and Cu, though the real one is stable.", "r²SCAN puts Cu's and Ag's filled d levels too high, so such a compound's gap is typically 0.8 to 1.5 eV too narrow, and can close."], "structure": {"cell": {"a": 13.34, "b": 4.073, "c": 5.584, "beta": 103.07}, "sites": [["Ba", "4i", 0.3659, 0, 0.7061], ["Cu", "4i", 0.0839, 0, 0.7866], ["O", "2a", 0, 0, 0], ["O", "4i", 0.17, 0, 0.59]], "relaxed_in": "r²SCAN", "before_relaxation": {"source": "a calculated one from the Alexandria database", "space_group": "C2/m", "cell": {"a": 13.536, "b": 4.126, "c": 5.641, "beta": 103.19}, "sites": [["Ba", "4i", 0.3659, 0, 0.7033], ["Cu", "4i", 0.0839, 0, 0.7874], ["O", "2a", 0, 0, 0], ["O", "4i", 0.1707, 0, 0.5927]]}}, "values": {"formation_energy_eV_per_atom": -1.835, "energy_above_hull_meV_per_atom": 41, "cohesive_energy_eV_per_atom": 4.75, "band_gap_eV": 2.17, "gap_is_direct": false, "least_direct_gap_eV": 2.37, "density_g_per_cm3": 5.05, "volume_Å3_per_atom": 21.11, "magnetic_order": "none", "dimensions_of_bonding": 3, "is_polar": false, "nearest_neighbours_Å": {"Cu–O": 1.76, "Ba–O": 2.55}, "neighbours": {"Ba": "5 O (1 at 2.55, 2 at 2.60 and 2 at 2.95 Å)", "Cu": "2 O at 1.76 and 1.81 Å (178° apart)", "O1": "2 Cu at 1.81 Å (180° apart) and 4 Ba at 2.95 Å", "O2": "1 Cu at 1.76 Å and 3 Ba (1 at 2.55 and 2 at 2.60 Å)"}, "shortest_distances_of_other_pairs_Å": {"Ba–Cu": 3.43, "Cu–Cu": 3.47, "Ba–Ba": 3.97}, "lowest_mixture_of_other_formulas": [{"formula": "Ba2CuO3", "space_group": "Immm", "share_of_atoms": 0.857, "formation_energy_eV_per_atom": -2.188, "structure_is_from": "the Materials Project"}, {"formula": "Cu", "share_of_atoms": 0.143}], "energy_above_that_mixture_meV_per_atom": 41}, "notes_on_the_results": {"notes": ["Through its 5 O, Ba shares edges with 5 Ba, and corners with 2 Ba (Ba–O–Ba 180°). That count leaves out Cu.", "The relaxed crystal is itself among the listed phases, one from Alexandria.", "No moments survive from a start with parallel spins.", "The band gap is indirect, from the zone-boundary point k = (1, 0, −0.5) to Γ. The least direct gap lies at Γ. Here k is in the reciprocal axes of the conventional cell."]}, "run_times": {"relaxation_and_ground_state": ["The learned potential PET-MAD, first guess at the structure, which DFT may not use (7 atoms): 13 s on 4 vCPUs (AMD EPYC).", "r²SCAN single point, 2 runs (7 atoms): 8 s (72 k-points, spin-polarised) and 14 s (280 k-points) on 4 vCPUs (AMD EPYC).", "r²SCAN relaxation (7 atoms, 72 k-points, 5 steps): 11 s on 4 vCPUs (AMD EPYC).", "r²SCAN single point with band energies, 2 runs (7 atoms, 72 k-points): 9 s (bands at 57 k-points) and 15 s (bands at 133 k-points) on 4 vCPUs (AMD EPYC).", "Together these used 4.7 vCPU-minutes."]}}